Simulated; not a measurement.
{"formula": "Ca3MnCl8", "space_group": "R-3m", "property": "relaxed structure and formation energy", "method": {"name": "r²SCAN+U+rVV10 (U = 1.7 eV on Mn)", "program": "dft", "known_error": "On oxides and halides with a U in our tests, it missed measured formation enthalpies by 0.03 eV per atom and volumes by 2% on average. Its competing phases and elements may have used any of our builds. Put on one zero, their energies agreed within 0.13 meV per atom in nine of ten, but about one magnetic run in fifty ended in another state."}, "notes": ["A learned potential took the relaxation's first steps, and DFT finished it. No distortion of lower symmetry was looked for, except any that an order of spins or orbitals brings, so the crystal may be unstable against one.", "The hull is built from a list of measured and predicted phases of these elements, in the same method. Most of those were relaxed by a learned potential and then loosely by DFT, which in a few left the potential's cell as it was.", "The energies of the metals with a U, and of O₂, F₂ and Cl₂, each have a shift that is fitted to measured formation enthalpies.", "A label such as Cl1 counts that element's sites, in the structure's order.", "The formation energy is relative to fcc Ca, Mn's fitted energy and Cl₂'s fitted energy.", "Our list of phases has no other structure of this formula, so none was compared.", "Its gap is called direct or indirect in the zone of the magnetic cell, which is twice as large as the crystal's primitive cell and folds its bands.", "In our tests on five chlorides and bromides, the gap in r²SCAN with a U was up to 1.5 eV too narrow.", "r²SCAN+U+rVV10 can choose the wrong magnetic order, or give one to a crystal that really has none."], "structure": {"cell": {"a": 7.982, "c": 17.13}, "sites": [["Ca", "9d", 0.5, 0, 0.5], ["Mn", "3b", 0, 0, 0.5], ["Cl", "6c", 0, 0, 0.2486], ["Cl", "18h", 0.1574, 0.8426, 0.5809]], "relaxed_in": "r²SCAN+U+rVV10 (U = 1.7 eV on Mn)", "before_relaxation": {"source": "a calculated one from the Alexandria database", "space_group": "R-3m", "cell": {"a": 8.053, "c": 19.161}, "sites": [["Ca", "9d", 0.5, 0, 0.5], ["Mn", "3b", 0, 0, 0.5], ["Cl", "6c", 0, 0, 0.2411], ["Cl", "18h", 0.1566, 0.8434, 0.5726]]}}, "values": {"formation_energy_eV_per_atom": -2.425, "energy_above_hull_meV_per_atom": 34, "band_gap_eV": 4.52, "gap_is_direct": true, "least_direct_gap_eV": 4.52, "density_g_per_cm3": 2.42, "volume_Å3_per_atom": 26.26, "magnetic_order": "antiferromagnetic", "kind_of_order_is_decided_in_this_method": true, "net_moment_μB_per_formula_unit": 0.0, "dimensions_of_bonding": 2, "is_polar": false, "nearest_neighbours_Å": {"Mn–Cl": 2.58, "Ca–Cl": 2.7}, "neighbours": {"Ca": "6 Cl (2 at 2.70 and 4 at 2.75 Å) [CaCl₆ octahedron, angles 80 to 100°]", "Mn": "6 Cl at 2.58 Å [MnCl₆ octahedron, angles 86 to 94°]", "Cl1": "3 Ca at 2.70 Å", "Cl2": "1 Mn at 2.58 Å and 2 Ca at 2.75 Å"}, "shortest_distances_of_other_pairs_Å": {"Ca–Ca": 3.99, "Ca–Mn": 3.99}, "lowest_mixture_of_other_formulas": [{"formula": "CaCl2", "space_group": "Pbca", "share_of_atoms": 0.75, "formation_energy_eV_per_atom": -2.734, "structure_is_by_analogy": true}, {"formula": "MnCl2", "space_group": "R-3m", "share_of_atoms": 0.25, "formation_energy_eV_per_atom": -1.635, "structure_is_from": "the Materials Project"}], "energy_above_that_mixture_meV_per_atom": 34}, "notes_on_the_results": {"notes": ["Through its 6 Cl, Ca shares edges with 4 Ca and 2 Mn. Through its 6 Cl, Mn shares edges with 6 Ca.", "The strongest bonds, judged by their lengths, form layers, and the shortest contact between those is Cl–Cl at 3.64 Å.", "The CaCl₂ in the mixture lies 10 meV per atom below a measured form, which is in space group Pnnm (COD 1011280).", "The spins lie 7.3 Å or more apart and hardly couple, so they would be paramagnetic at all but the lowest temperatures.", "Occupations of the d shells' natural orbitals, out of 1 for each spin, with U = 1.7 eV on Mn: Mn, majority 1.00 × 5 and minority 0.09 × 2, 0.02 × 3."]}, "run_times": {"relaxation_and_ground_state": ["The learned potential PET-OMat, first guess at the structure, which DFT may not use (12 atoms): 9 s on 4 vCPUs (AMD EPYC).", "r²SCAN+U+rVV10 single point, 4 runs (spin-polarised): from 5 s (12 atoms, 4×4×4 k-mesh, light settings) to 23 s (24 atoms, 32 k-points, light settings) on 16 vCPUs (AMD EPYC), summing to 53 s.", "r²SCAN+U+rVV10 single point, 5 runs (spin-polarised, light settings): from 11 s (12 atoms, 32 k-points) to 34 s (24 atoms, 16 k-points) on 4 vCPUs, summing to 2.0 min.", "r²SCAN+U+rVV10 relaxation, 2 runs (12 atoms, 3×3×3 k-mesh, spin-polarised): 18 s (7 steps) and 22 s (2 steps) on 4 vCPUs.", "r²SCAN+U+rVV10 relaxation, 2 runs (spin-polarised, 2 steps): 3 s (12 atoms, 5×5×5 k-mesh) and 4 s (24 atoms, 108 k-points) on one H100 GPU.", "r²SCAN+U+rVV10 relaxation (12 atoms, 6×6×6 k-mesh, spin-polarised, 2 steps): 10 s on 16 vCPUs (AMD EPYC).", "r²SCAN+U+rVV10 single point with band energies, 2 runs (24 atoms, 108 k-points, spin-polarised): 23 s (bands at 5 k-points) and 79 s (bands at 68 k-points) on 16 vCPUs.", "Together these used 55 vCPU-minutes and 7 s of an H100."]}}